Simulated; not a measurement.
{"formula": "C14H10ClNO3S", "space_group": "P-1", "property": "orbital make-up of the electronic states", "method": {"name": "r²SCAN+rVV10, with Löwdin's projections of the states", "program": "our DFT code", "known_error": "In our tests on 61 crystals, our DFT code and VASP agreed within 0.05 eV on a centre and 1 point on a share nine times in ten, but another choice of orbitals often changes a share by 10 to 60% of itself, and typically moves a centre by 0.1 eV, or by 0.3 for an early metal's d and 0.7 for a metal's p."}, "notes": ["Our DFT code projects the states on free atoms' orbitals, made orthogonal by Löwdin's method, and our own script averages over energy, so counts and shares are approximate.", "A shell's centre is the mean energy of the middle 80% of its filled states, over all its element's atoms, and its marks are the means around their 10% and 90% points. Its count includes its share of the bonds, so a formally empty shell has one too.", "Energies are from the valence-band top, and states are counted down to −12 eV. A shell may have gaps between its marks, so its centre is a mean and needn't be a level. Weight in a distant band can pull a mark far out, and the centre too.", "The shares of the highest filled and the lowest empty state are means over any states that are degenerate with them. Those within 0.3 eV can differ, since a flatter band nearby can outweigh that state.", "The rest of the states lies in shells that aren't named, such as most elements' outer s, or in no orbital, as between the atoms.", "The remaining notes are on the crystal's structure and ground state.", "In a crystal of molecules, the gap in r²SCAN+rVV10 was typically 35 to 45% narrower than by G₀W₀ in our tests."], "caution": "Some of these results are doubtful; see the notes after them.", "values": {"filled_shells": {"C 2p": {"electrons_per_atom": 2.7, "centre_eV": -4.88, "lower_mark_eV": -9.3, "upper_mark_eV": -1.1}, "H 1s": {"electrons_per_atom": 0.7, "centre_eV": -5.72, "lower_mark_eV": -9.7, "upper_mark_eV": -3.1}, "O 2p": {"electrons_per_atom": 4.7, "centre_eV": -3.85, "lower_mark_eV": -7.2, "upper_mark_eV": -1.4}, "N 2p": {"electrons_per_atom": 3.2, "centre_eV": -4.85, "lower_mark_eV": -9.8, "upper_mark_eV": -1.2}, "S 3p": {"electrons_per_atom": 1.5, "centre_eV": -7.63, "lower_mark_eV": -10.7, "upper_mark_eV": -4.8}, "Cl 3p": {"electrons_per_atom": 5.1, "centre_eV": -2.95, "lower_mark_eV": -6.2, "upper_mark_eV": -1.1}}, "shares_within_0.3_eV_of_the_valence_band_top_percent": {"C 2p": 75, "Cl 3p": 21, "H 1s": 2, "N 2p": 1, "the rest": 1}, "shares_within_0.3_eV_of_the_conduction_band_bottom_percent": {"C 2p": 74, "O 2p": 16, "N 2p": 4, "S 3p": 2, "the rest": 4}, "shares_of_the_highest_filled_state_percent": {"C 2p": 76, "Cl 3p": 20, "H 1s": 2, "N 2p": 1, "the rest": 1}, "shares_of_the_lowest_empty_state_percent": {"C 2p": 72, "O 2p": 16, "N 2p": 4, "S 3p": 3, "the rest": 4}}, "structure": {"cell": {"a": 7.558, "b": 7.153, "c": 13.259, "alpha": 95.26, "beta": 103.65, "gamma": 113.84}, "sites": [["C", "2i", 0.008, 0.3273, 0.1194], ["C", "2i", 0.0526, 0.7558, 0.9888], ["C", "2i", 0.1256, 0.6301, 0.8367], ["C", "2i", 0.2196, 0.3811, 0.1867], ["C", "2i", 0.2417, 0.4495, 0.3793], ["C", "2i", 0.2426, 0.7934, 0.0533], ["C", "2i", 0.2484, 0.341, 0.4687], ["C", "2i", 0.2511, 0.4126, 0.57], ["C", "2i", 0.2526, 0.15, 0.4434], ["C", "2i", 0.2603, 0.2898, 0.6446], ["C", "2i", 0.2643, 0.0265, 0.5166], ["C", "2i", 0.2682, 0.1006, 0.6186], ["C", "2i", 0.3161, 0.6686, 0.8998], ["C", "2i", 0.3718, 0.7479, 0.0078], ["H", "2i", 0.0495, 0.2105, 0.9755], ["H", "2i", 0.0794, 0.562, 0.7529], ["H", "2i", 0.2483, 0.5616, 0.5896], ["H", "2i", 0.2599, 0.3396, 0.7241], ["H", "2i", 0.2896, 0.857, 0.1375], ["H", "2i", 0.2702, 0.8797, 0.4953], ["H", "2i", 0.2789, 0.01, 0.679], ["H", "2i", 0.3155, 0.5497, 0.2029], ["H", "2i", 0.2881, 0.3032, 0.1452], ["H", "2i", 0.4195, 0.6353, 0.8658], ["O", "2i", 0.0626, 0.9255, 0.2439], ["O", "2i", 0.2446, 0.6212, 0.381], ["O", "2i", 0.4345, 0.1144, 0.2989], ["N", "2i", 0.2294, 0.3238, 0.2901], ["S", "2i", 0.2446, 0.1004, 0.3096], ["Cl", "2i", 0.391, 0.2092, 0.9126]], "relaxed_in": "r²SCAN+rVV10", "starting_structure": "a measured one from the Crystallography Open Database"}, "ground_state": {"method": "r²SCAN+rVV10", "program": "our DFT code", "energy_above_hull_meV_per_atom": 288, "magnetic_order": "none"}, "notes_on_the_results": {"notes": ["What a shell has below the lowest energy that is counted, as in the 2s bands of N, O and F, is left out, so its count can be short. That limit may run through a band here, so the marks and centres of S 3p may depend on it."]}, "run_times": {"this_property": ["Our DFT code, r²SCAN+rVV10 single point with density of states (60 atoms, 48 k-points, 405-point k-mesh for the density of states): 5.1 min on 16 vCPUs (Intel Xeon)."]}}